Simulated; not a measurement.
{"step": "CH3C(O)2CHC(CH2)O* + O* → CH3C(O)2CC(CH2)O* + OH*", "face": "Mo(111)", "about": "Part of a network of reactions for the thermal atomic layer deposition of Mo on itself. The slab was cut from the crystal at rev-vdW-DF2's lattice (a = 3.149 Å), and is 9.7 Å thick, with its lowest 50% of atoms held. In rev-vdW-DF2 its surface energy is 8% above that of the lowest face that was tried, (110). In rev-vdW-DF2's tests of this slab with Cl, CO and an adatom, a finer k-mesh than the energies' moved an energy of adsorption by up to 0.03 eV (1.5%), a wider cell (where the site was the same) by 0.010 eV (0.6%), and more held layers by 0.06 eV (3.7%), where the percentages are of those energies' mean size.", "method": "Plane-wave PAW DFT in our DFT code. rev-vdW-DF2 made the structures and vibrations, from starts that learned potentials proposed, and r²SCAN+rVV10, optB88-vdW and RPBE are single points on those structures. optB88-vdW is close kin to rev-vdW-DF2, so their agreement shows little, and RPBE has no dispersion, so it binds large fragments too weakly. A star marks what is adsorbed. Each fragment is alone in its cell on a clean face, where a film that grows is crowded and rough. Energies are electronic, with no zero-point energy unless they say so. The slab is Mo84, with its lowest 42 atoms held, in a cell of 1.20 nm² by 27.5 Å, with a dipole correction. Its k-mesh is 2×2 shifted for structures and 3×3 shifted for energies, which are extrapolated from a Gaussian smearing of 0.2 eV. Each energy had a search for lower electronic states. rev-vdW-DF2's also tested for a magnet, and the other methods have spin only where it found one. Wavenumbers are with the slab held still, so by the reduced mass the stretch of a bond to one of its atoms is too low, by up to about half where that atom is much the lighter. Reactants and products are each at their lowest found, and apart, from runs that aren't among those timed here. Atoms count as bonded within 1.22 times the sum of their covalent radii plus 0.1 Å, and hollows of different stacking aren't told apart.", "search": "The learned potential PET-MAD began 18 scans and 40 guesses with the bonds half made, and refined the lowest, which it also tried at 24 other places. Another learned potential climbed from 32 copies of the lowest tops. DFT tried 4 of the lowest paths, and a lower one may exist. Moves between sites and conformers are taken to be faster than the step. One calculator jumped between all these structures, which is the likely cause of any warning on its trajectory's energy.", "known_errors": ["Against 15 barriers of small molecules on Ru, Rh, Ir and NiAl, derived from measurements (three are those of functionals that match molecular beams, one of them RPBE), the mean absolute error was 0.41 eV (46% of the mean size) in rev-vdW-DF2, 0.50 (55%) in r²SCAN+rVV10, 0.35 (39%) in optB88-vdW and 0.16 (18%) in RPBE. On average rev-vdW-DF2 put the 7 from the gas 0.56 eV (77%) too low, the 5 splittings on the surface 0.29 eV (31%) too low and the 3 recombinations 0.28 eV (22%) too high. In rev-vdW-DF2, 29 differences between them of over 0.2 eV (0.87 on average) were 58% off, and 86% had the right sign. So rev-vdW-DF2 missed our pass mark (0.2 eV and 25%, with differences under 50% off and 85% right in sign). RPBE met it. Trends between faces are barely tested. No measured case had a halogen, a precursor or a large ligand, or was on Mo or a silicide.", "A random 162 steps were searched again on PET-MAD alone, about three times as hard and from another seed. In rev-vdW-DF2 its top was over 0.1 eV lower (about 14% of a typical barrier) in 24, and that much higher in 11. Only 10 of the lower ones were converged saddles that lead to the products, and those were at most 0.5 eV lower.", "As a test of the program alone, VASP made r²SCAN+rVV10 single points on the same structures for 1099 steps of smaller fragments without spin. Its barriers differed from our DFT code's by a mean 0.004 eV (0.6% of their mean size), and by at most 0.03."], "outcome": "The top is a saddle that was converged on DFT's forces, with a negative curvature along its mode. DFT relaxations from its two sides gave the structures before and after it. Those could stop at 0.05 eV/Å, so either may be a shelf and no true minimum.", "top_above_the_reactants_eV": {"rev-vdW-DF2": 1.63, "r²SCAN+rVV10": 1.68, "optB88-vdW": 1.74, "RPBE": 1.64, "range": "0.11 eV, 7% of their mean size (0.11 eV without RPBE)"}, "reaction_energy_eV": {"rev-vdW-DF2": 0.53, "r²SCAN+rVV10": 0.42, "optB88-vdW": 0.62, "RPBE": 0.48, "range": "0.20 eV, 39% of their mean size (0.20 eV without RPBE)", "signs": "agree"}, "rates": {"about": "By transition-state theory, at kT/h over the highest in free energy of the top and the two sides, with no tunnelling, diffusion or count of equivalent paths. Where two fragments meet, a constant is per site, and is to be multiplied by both coverages. The adsorbate's atoms vibrate harmonically on a rigid slab, with imaginary modes and those under 50 cm⁻¹ raised to that, which understates the entropy of what is loosely bound.", "°C": [200, 300, 400], "forward": {"rev-vdW-DF2_zero_point_change_to_the_top_eV": -0.17, "rev-vdW-DF2_prefactor_over_the_top_at_300_°C_per_s": "9.1e+12", "log10_rate_constant_per_s": {"rev-vdW-DF2": [-2.6, 0.2, 2.1], "r²SCAN+rVV10": [-3.2, -0.4, 1.7], "optB88-vdW": [-3.9, -0.9, 1.2], "RPBE": [-2.8, 0.0, 2.0], "range": [1.3, 1.1, 0.9], "range_without_RPBE": [1.3, 1.1, 0.9]}}, "backward": {"rev-vdW-DF2_zero_point_change_to_the_top_eV": -0.11, "rev-vdW-DF2_prefactor_over_the_top_at_300_°C_per_s": "3.9e+12", "log10_rate_constant_per_s": {"rev-vdW-DF2": [2.1, 4.0, 5.2], "r²SCAN+rVV10": [0.3, 2.4, 4.0], "optB88-vdW": [1.8, 3.7, 5.1], "RPBE": [1.4, 3.4, 4.8], "range": [1.8, 1.6, 1.2], "range_without_RPBE": [1.8, 1.6, 1.2]}}}, "in_rev-vdW-DF2": {"apart": {"CH3C(O)2CHC(CH2)O*": "C to 1 Mo (×3); O to 2 Mo (×2); O to 1 Mo", "O*": "O to 4 Mo", "CH3C(O)2CC(CH2)O*": "C to 2 Mo (×3); O to 1 Mo; C to 1 Mo; O to 2 Mo (×2)", "OH*": "O to 2 Mo"}, "along_the_path": {"before": {"eV_against_the_top_on_the_structures_mesh": -1.09, "parting_C6–H7_Å": 1.1, "forming_H7–O15_Å": 2.85, "bonded": "C to 1 Mo (×3); O to 2 Mo (×3); O to 1 Mo"}, "top": {"eV_against_the_top_on_the_structures_mesh": 0.0, "parting_C6–H7_Å": 1.44, "forming_H7–O15_Å": 1.27, "bonded": "C to 1 Mo; C to 2 Mo (×2); O to 2 Mo (×3); O to 1 Mo"}, "after": {"eV_against_the_top_on_the_structures_mesh": -0.62, "parting_C6–H7_Å": 3.75, "forming_H7–O15_Å": 0.98, "bonded": "C to 1 Mo; C to 2 Mo (×2); O to 2 Mo (×3); O to 1 Mo"}}, "at_the_top": {"bonds_to_the_slab_Å": {"C1–Mo(s)": [2.32], "C4–Mo(s)": [2.37, 2.45], "O5–Mo(s)": [2.13, 2.21], "C6–Mo(s)": [2.28, 2.46], "O13–Mo(s)": [2.12, 2.12], "O14–Mo(s)": [1.94], "O15–Mo(s)": [2.03, 2.08]}, "own_bonds_Å": {"C1–C4": 1.41, "C4–O5": 1.39, "C4–C6": 1.48, "C6–C8": 1.58, "C8–C9": 1.52, "C8–O13": 1.46, "C8–O14": 1.4}, "bader_charge_e": -3.15, "bader_charges_e": {"C1": -0.2, "C4": 0.4, "O5": -1.1, "C6": -0.58, "C8": 0.96, "C9": 0.03, "O13": -1.07, "O14": -1.04, "O15": -1.08}, "work_function_eV": {"clean": 4.27, "with_it": 4.34}, "d_band_centre_of_the_bonded_atoms_when_clean_eV": -0.14, "largest_move_of_a_slab_atom_Å": 0.27, "wavenumbers_cm-1": "1418i 121 161 173 185 216 221 244 277 315 327 349 355 388 410 496 518 540 549 594 605 652 676 723 778 797 851 865 959 1044 1076 1102 1123 1175 1284 1343 1349 1417 1428 1434 2959 3008 3036 3046 3103", "structure_Å": "C1 0.00 0.00 2.14; H2 -0.66 0.61 2.76; H3 -0.03 -1.08 2.31; C4 1.20 0.58 1.66; O5 2.29 -0.20 1.36; C6 1.19 1.98 1.16; H7 0.01 2.79 1.27; C8 2.02 3.09 1.91; C9 1.54 3.28 3.35; H10 1.63 2.33 3.89; H11 2.18 4.03 3.83; H12 0.50 3.62 3.37; O13 1.93 4.38 1.24; O14 3.37 2.73 1.91; O15 -0.75 3.79 1.21; Mo(s) -0.54 0.96 0.09; Mo(s) 2.08 0.54 -0.62; Mo(s) 2.83 -1.93 0.08; Mo(s) 2.87 4.83 -0.61; Mo(s) 0.33 5.20 0.13; Mo(s) 3.97 2.40 0.10; Mo(s) -1.40 3.44 -0.68"}}, "run_times": ["a search for a fragment's poses with the learned potential PET-MAD (98 atoms): 979 s on 16 vCPUs (Intel Xeon).", "a search for a step's saddles with the learned potential PET-MAD (99 atoms): 1,718 s on 16 vCPUs (Intel Xeon).", "rev-vdW-DF2 search for a saddle and its ends in our DFT code, with the learned potential PET-MAD choosing the steps, 2 runs (99 atoms): 789 to 1,630 s each on 16 vCPUs (AMD EPYC).", "rev-vdW-DF2 relaxation of a slab in our DFT code (84 atoms): 71 s on 16 vCPUs (Intel Xeon).", "rev-vdW-DF2 single point on a slab in our DFT code, with a search for lower electronic states, 3 runs (84 to 99 atoms): 73 to 1,555 s each on 16 vCPUs (AMD EPYC, Intel Xeon).", "r²SCAN+rVV10 single point on a slab in our DFT code, with a search for lower electronic states, 2 runs (84 to 99 atoms): 220 to 293 s each on 16 vCPUs (AMD EPYC).", "optB88-vdW single point on a slab in our DFT code, with a search for lower electronic states, 2 runs (84 to 99 atoms): 70 to 113 s each on 16 vCPUs (AMD EPYC).", "RPBE single point on a slab in our DFT code, with a search for lower electronic states, 2 runs (84 to 99 atoms): 80 to 141 s each on 16 vCPUs (AMD EPYC, Intel Xeon).", "searches for saddles and their ends with a learned potential, and not DFT (99 atoms): 27 s on one shared H100.", "rev-vdW-DF2 force constants of an adsorbate by finite differences in our DFT code, 3 runs (99 atoms): 762 to 1,464 s each on 16 vCPUs (AMD EPYC, Intel Xeon)."]}